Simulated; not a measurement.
{"step": "Al(CH3)3* → Al(CH3)2* + CH3*", "covered_by": "CH3*, 10 in the cell, or 8.6 a nm²", "face": "Al₃Sc(111)", "about": "Part of a network of reactions for the thermal atomic layer deposition of Al3Sc on itself. The slab was cut from the crystal at rev-vdW-DF2's lattice (a = 4.094 Å), and is 7.3 Å thick, with its lowest 50% of atoms held and Al and Sc outermost. In rev-vdW-DF2 it had the lowest surface energy of 9 endings of 5 low-index faces that aren't polar, each in its smallest cell, at chemical potentials midway between those of the film's equilibria with its two neighbouring solids. In rev-vdW-DF2's tests of this slab with Cl, CO and an adatom, a finer k-mesh than the energies' moved an energy of adsorption by up to 0.03 eV (2.3%), a wider cell (where the site was the same) by 0.04 eV (2.8%), and more held layers by 0.11 eV (7.6%), where the percentages are of those energies' mean size.", "method": "Plane-wave PAW DFT in our DFT code. rev-vdW-DF2 made the structures and vibrations, from starts that learned potentials proposed, and r²SCAN+rVV10, optB88-vdW and RPBE are single points on those structures. optB88-vdW is close kin to rev-vdW-DF2, so their agreement shows little. RPBE has no dispersion, so it binds large fragments too weakly, to the slab and to each other. A star marks what is adsorbed. Energies are electronic, with no zero-point energy unless they say so. PET-MAD ran with D3 dispersion. The slab is Al48Sc16, with its lowest 32 atoms held, in a cell of 1.16 nm² by 27.5 Å, with a dipole correction. Its k-mesh is 2×2 shifted for structures and 3×3 shifted for energies, which are extrapolated from a Gaussian smearing of 0.2 eV. Each energy had a search for lower electronic states. rev-vdW-DF2's also tested for a magnet, and the other methods have spin only where it found one. In a bond or a structure the slab's atoms are marked (s) and the layer's (l), and z is from the slab's highest atom under the layer alone. Atoms count as bonded within 1.22 times the sum of their covalent radii plus 0.1 Å, and hollows of different stacking aren't told apart. Wavenumbers are with the slab held still, so by the reduced mass the stretch of a bond to one of its atoms is too low, by up to about half where that atom is much the lighter. The layer is held still too, so the stretch of a heavy atom's bond to one of its light atoms can be several times too low. The layer's copies are spectators, and whatever the equation names is added to them. Every structure has that same count, which stay whole on the slab but are arranged anew, and its energy is taken against the layer alone, as its own search arranged it, which needn't be the lowest way. What is added can squeeze the spectators into the rest of a small cell, which can cost more than on a wide face at this coverage. Only a metal atom that is added, bare or in a complex, may bond to spectators, and not if one of its ligands is their like. Any other bond to one counts as another species, and so as another step. Whether such a layer would form, or last at a process's temperature, isn't tested here. Each reactant and product is at its lowest found, in a cell of its own with the whole layer. But Al(CH3)3* was sought by landing the free molecule, so a lower form may lie behind a barrier. A path may pass through such a form, and the values still count from the given one.", "the_layer_alone_in_rev-vdW-DF2": {"copies_by_their_bonds": {"C to 1 Al and 1 Sc": 10}}, "search": "The learned potential PET-MAD began 18 scans and 40 guesses with the bonds half made, tried tops in 112 further arrangements of the spectators, and refined the lowest. DFT tried 2 of its lowest paths, and a lower one may exist. Moves between sites, of the spectators too, are taken to be faster than the step.", "known_errors": ["Against 15 barriers of small molecules on Ru, Rh, Ir and NiAl, derived from measurements (three are those of functionals that match molecular beams, one of them RPBE), the mean absolute error was 0.41 eV (46% of the mean size) in rev-vdW-DF2, 0.50 (55%) in r²SCAN+rVV10, 0.35 (39%) in optB88-vdW and 0.16 (18%) in RPBE. On average rev-vdW-DF2 put the 7 from the gas 0.56 eV (77%) too low, the 5 splittings on the surface 0.29 eV (31%) too low and the 3 recombinations 0.28 eV (22%) too high. In rev-vdW-DF2, 29 differences between them of over 0.2 eV (0.87 on average) were 58% off, and 86% had the right sign. So rev-vdW-DF2 missed our pass mark (0.2 eV and 25%, with differences under 50% off and 85% right in sign). RPBE met it. Trends between faces are barely tested. No measured case had a halogen, a precursor or a large ligand, or was on Mo or a silicide.", "In all 26 whole reactions that were checked against tabulated enthalpies (of metal halides, carbonyls and RuO₄), all four methods put the way from the gaseous precursor to the film too far uphill, by a mean 1.6 to 1.9 eV a molecule (47% to 57% of the mean size). Their spread doesn't show this error, and how it's shared among the steps is unknown.", "That check is of clean faces. Among spectators only two values were checked, water's binding among O on Ru and CO's barrier to burning among O on Rh (with 0.44 of a layer, against the measured 0.5), and the mean absolute error was 0.18 eV (20% of the mean size) in rev-vdW-DF2, 0.33 (37%) in r²SCAN+rVV10, 0.18 (21%) in optB88-vdW and 0.27 (30%) in RPBE. These are too few for a pass.", "A lower arrangement may exist. A fragment that is no step's reactant has seldom had such a start.", "Of 161 random states and tops on covered faces, a search twice as long from another seed found one lower by over 0.1 eV for 29 (18%), by 1.12 eV at most, and only a higher one for 25. It found one for 1 of the 2 that had none.", "In 14 random cases with no spin in the narrower cells, VASP's r²SCAN+rVV10 gave the saddles' heights over their two ends within 0.008 eV of this program's on average (1.0% of their mean size), and 0.04 eV at worst."], "outcome": "The top is a saddle that was converged on DFT's forces, with a negative curvature along its mode. DFT relaxations from its two sides gave the structures before and after it. Those could stop at 0.05 eV/Å, so either may be a shelf and no true minimum.", "top_above_the_reactants_eV": {"covered": {"rev-vdW-DF2": 2.0, "r²SCAN+rVV10": 1.96, "optB88-vdW": 2.14, "RPBE": 2.85, "range": "0.89 eV, 40% of their mean size (0.18 eV without RPBE)"}, "clean": {"rev-vdW-DF2": 0.21, "r²SCAN+rVV10": 0.16, "optB88-vdW": 0.25, "RPBE": 0.3}}, "top_above_the_free_molecule_eV": {"covered": {"rev-vdW-DF2": 1.39, "r²SCAN+rVV10": 1.32, "optB88-vdW": 1.36, "RPBE": 3.02, "range": "1.70 eV, 96% of their mean size (0.07 eV without RPBE)", "signs": "agree"}, "clean": {"rev-vdW-DF2": -0.86, "r²SCAN+rVV10": -0.99, "optB88-vdW": -0.86, "RPBE": 0.1}}, "top_above_the_products_eV": {"covered": {"rev-vdW-DF2": 0.86, "r²SCAN+rVV10": 0.92, "optB88-vdW": 0.89, "RPBE": 0.85, "range": "0.07 eV, 8% of their mean size (0.06 eV without RPBE)"}, "clean": {"rev-vdW-DF2": 0.57, "r²SCAN+rVV10": 0.58, "optB88-vdW": 0.56, "RPBE": 0.58}}, "reaction_energy_eV": {"covered": {"rev-vdW-DF2": 1.15, "r²SCAN+rVV10": 1.04, "optB88-vdW": 1.26, "RPBE": 2.0, "range": "0.96 eV, 70% of their mean size (0.22 eV without RPBE)", "signs": "agree"}, "clean": {"rev-vdW-DF2": -0.35, "r²SCAN+rVV10": -0.42, "optB88-vdW": -0.3, "RPBE": -0.28}}, "rise_of_the_top_from_the_clean_face_eV": {"rev-vdW-DF2": 2.25, "r²SCAN+rVV10": 2.31, "optB88-vdW": 2.22, "RPBE": 2.92, "range": "0.70 eV, 29% of their mean size (0.09 eV without RPBE)", "signs": "agree"}, "rates": {"about": "By transition-state theory, at kT/h over the highest in free energy of the top and the two sides, with no tunnelling, diffusion or count of equivalent paths. Where two fragments meet, a constant is per site, and is to be multiplied by both coverages. The adsorbate's atoms vibrate harmonically on a rigid slab, with imaginary modes and those under 50 cm⁻¹ raised to that, which understates the entropy of what is loosely bound. They leave out the layer's own vibrations and the entropy of its arrangements.", "°C": [200, 300, 400], "forward": {"rev-vdW-DF2_zero_point_change_to_the_top_eV": 0.0, "rev-vdW-DF2_prefactor_over_the_top_at_300_°C_per_s": "8.4e+10", "log10_rate_constant_per_s": {"rev-vdW-DF2": [-10.4, -6.7, -4.1], "r²SCAN+rVV10": [-10.0, -6.3, -3.8], "optB88-vdW": [-11.9, -8.0, -5.2], "RPBE": [-19.4, -14.1, -10.4], "range": [9.4, 7.8, 6.6], "range_without_RPBE": [1.9, 1.7, 1.4]}}, "backward": {"rev-vdW-DF2_zero_point_change_to_the_top_eV": -0.03, "rev-vdW-DF2_prefactor_over_the_top_at_300_°C_per_s": "3.0e+12", "log10_rate_constant_per_s": {"rev-vdW-DF2": [3.7, 5.2, 6.3], "r²SCAN+rVV10": [3.0, 4.6, 5.8], "optB88-vdW": [3.4, 5.0, 6.1], "RPBE": [3.8, 5.3, 6.4], "range": [0.8, 0.7, 0.6], "range_without_RPBE": [0.7, 0.6, 0.5]}}, "from_the_gas": {"about": "Of an ideal gas that is trapped at every collision, and then either leaves or takes this step, on 15 sites a nm². It assumes a free way to where the path begins, which may be a ready hole in the layer, so the real chance may be orders of magnitude lower.", "collisions_per_site_and_s_at_10_Pa": [9500.0, 8600.0, 8000.0], "log10_chance_per_collision_if_the_way_in_is_free": {"rev-vdW-DF2": [-21.5, -18.8, -16.8], "r²SCAN+rVV10": [-20.7, -18.1, -16.2], "optB88-vdW": [-21.2, -18.5, -16.6], "RPBE": [-38.9, -33.1, -29.0], "range": [18.2, 15.0, 12.8], "range_without_RPBE": [0.8, 0.7, 0.6]}}}, "in_rev-vdW-DF2": {"apart": {"Al(CH3)3*": "it lies clear of the slab", "Al(CH3)2*": "Al to 1 Al", "CH3*": "C to 1 Al and 1 Sc"}, "along_the_path": {"before": {"eV_against_the_top_on_the_structures_mesh": -1.71, "parting_Al1–C2_Å": 1.97, "bonded": "it lies clear of the slab"}, "top": {"eV_against_the_top_on_the_structures_mesh": 0.0, "parting_Al1–C2_Å": 2.72, "bonded": "Al to 1 Al and 1 Sc; C to 1 Sc"}, "after": {"eV_against_the_top_on_the_structures_mesh": -0.24, "parting_Al1–C2_Å": 3.5, "bonded": "Al to 1 Al; C to 1 Al and 1 Sc; H to 1 Sc"}}, "at_the_top": {"bonds_to_the_slab_Å": {"Al1–Al(s)": [3.05], "Al1–Sc(s)": [3.23], "C2–Sc(s)": [2.52]}, "own_bonds_Å": {"Al1–C6": 2.01, "Al1–C10": 2.0}, "bader_charge_e": -0.61, "bader_charges_e": {"Al1": 1.49, "C2": -0.58, "C6": -0.67, "C10": -0.66}, "work_function_eV": {"the_layer_alone": 3.47, "with_it": 3.73}, "wavenumbers_cm-1": "206i 70 84 108 125 135 154 211 221 242 294 302 325 457 532 537 554 593 643 668 752 1164 1170 1186 1388 1390 1397 1408 1417 1432 2844 2882 2909 2914 2968 2975 2987 3056 3059", "to_the_nearest_spectators_Å": ["H3–H(l) 1.84", "H7–H(l) 1.97", "H4–H(l) 1.98"], "structure_Å": "Al1 0.00 0.00 2.77; C2 2.26 -1.32 2.04; H3 2.99 -2.15 2.10; H4 2.76 -0.52 2.62; H5 1.47 -1.74 2.70; C6 -0.99 -1.13 4.11; H7 -1.43 -2.11 3.90; H8 -1.81 -0.48 4.47; H9 -0.30 -1.24 4.96; C10 0.80 1.22 4.14; H11 -0.04 1.52 4.79; H12 1.37 2.12 3.89; H13 1.46 0.58 4.76; Sc(s) 1.69 0.07 0.01; Al(s) -1.06 0.03 -0.09; H(l) 2.59 -3.94 2.28; H(l) -2.29 -2.05 2.13; H(l) 4.71 -0.47 2.27"}}, "notes": ["Al(CH3)3* is bound differently on the clean face (Al to 2 Al and 1 Sc; C to 1 Sc; H to 1 Sc), so the two faces' values are of unlike states.", "The two faces' tops are bound in unlike ways, so their difference includes a change of path.", "In RPBE the reactant lies above the free molecule at this structure, so barriers and rates from that state mean little there."], "run_times": ["a search for a fragment's layers with the learned potential PET-MAD (128 atoms): 4,426 s on 16 vCPUs (AMD EPYC).", "anneals by molecular dynamics, and relaxations with a learned potential, and not DFT (104 atoms): 67 s on one shared H100.", "relaxations with a learned potential, and not DFT (104 atoms): 1 s on one shared H100.", "rev-vdW-DF2 relaxation of a slab in our DFT code, 4 runs (104 atoms): 49 to 64 s each on 16 vCPUs (AMD EPYC).", "rev-vdW-DF2 single point on a slab in our DFT code, with a search for lower electronic states, 4 runs (104 to 117 atoms): 24 to 426 s each on 16 vCPUs (AMD EPYC, Intel Xeon).", "a search for a fragment's poses with the learned potential PET-MAD (77 atoms): 816 s on 16 vCPUs (AMD EPYC).", "a search for a step's saddles with the learned potential PET-MAD, 2 runs (77 to 117 atoms): 1,396 to 2,386 s each on 16 vCPUs (AMD EPYC).", "a search for a fragment's poses among spectators with the learned potential PET-MAD (117 atoms): 773 s on 16 vCPUs (Intel Xeon).", "rev-vdW-DF2 search for a saddle and its ends in our DFT code, with the learned potential PET-MAD choosing the steps (117 atoms): 2,755 s on 16 vCPUs (AMD EPYC).", "r²SCAN+rVV10 single point on a slab in our DFT code, with a search for lower electronic states, 2 runs (104 to 117 atoms): 102 to 129 s each on 16 vCPUs (AMD EPYC, Intel Xeon).", "optB88-vdW single point on a slab in our DFT code, with a search for lower electronic states, 2 runs (104 to 117 atoms): 34 to 139 s each on 16 vCPUs (AMD EPYC, Intel Xeon).", "RPBE single point on a slab in our DFT code, with a search for lower electronic states, 2 runs (104 to 117 atoms): 27 to 47 s each on 16 vCPUs (AMD EPYC).", "rev-vdW-DF2 force constants of an adsorbate by finite differences in our DFT code, 3 runs (117 atoms): 264 to 808 s each on 16 vCPUs (AMD EPYC, Intel Xeon)."]}